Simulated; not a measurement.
{"formula": "GaSiS3", "space_group": "P-31m", "property": "Seebeck coefficient against doping and temperature", "of": {"carriers": "electrons"}, "method": {"name": "Boltzmann equation at a constant relaxation time, on r²SCAN's bands with spin–orbit coupling and without rVV10", "program": "The DFT code and BoltzTraP2 26.3.1", "known_error": "In our only tests with gaps over 1 eV in r²SCAN, on three oxides and TiCoSb, whose gaps reach 2.2 eV, it fell short of all 14 measured coefficients, typically by a third."}, "notes": ["BoltzTraP2 interpolated the bands from 230 k-points that symmetry leaves distinct, and misses further points near the edges by about 1 meV.", "Each mass is that of one parabolic band with as many electrons and the same conductivity or Seebeck coefficient.", "The values without an axis are for grains of all orientations side by side.", "While one sign of carrier conducts, the coefficient depends on how the relaxation time changes with energy, and not on its length. The second set of values has scattering in proportion to the density of states, which in doped crystals missed measurements by more, nearly always falling short, and sometimes had the wrong sign.", "The highest power factor is sought among the dopings of 10¹⁷ to 10²¹ per cm³ that give the coefficient the carriers' own sign, and leave the Fermi level within 0.5 eV of the gap.", "Doping only moves the Fermi level in the static crystal's bands, which is crude at 10²¹ per cm³. Phonon drag and polarons are left out, and whether the crystal can be so doped or so heated isn't calculated.", "The remaining notes are on the crystal's structure and ground state.", "The gap in r²SCAN+rVV10 is typically 20 to 30% too narrow, by our tests."], "caution": "Some of these results are doubtful; see the notes after them.", "structure": {"cell": {"a": 5.981, "c": 6.436}, "sites": [["Ga", "2c", "1/3", "2/3", 0], ["Si", "2e", 0, 0, 0.173], ["S", "6k", 0.3483, 0, 0.2448]], "relaxed_in": "r²SCAN+rVV10", "starting_structure": "a guess, made by putting other elements into a structure that a learned potential had relaxed, and scaling its cell"}, "values": {"net_doping_per_cm3": [1e+18, 1e+19, 1e+20, 1e+21], "seebeck_coefficient_microvolt_per_K": {"300 K": [-548, -351, -164, -46], "600 K": [-638, -440, -247, -90], "900 K": [-692, -494, -299, -126]}, "seebeck_coefficient_with_scattering_by_density_of_states_microvolt_per_K": {"300 K": [-512, -316, -137, -13], "600 K": [-593, -395, -202, -33], "900 K": [-637, -438, -242, -62]}, "seebeck_coefficient_by_axis_microvolt_per_K": {"a": {"300 K": [-547, -350, -165, -49], "600 K": [-642, -444, -251, -95], "900 K": [-698, -500, -305, -132]}, "c": {"300 K": [-553, -355, -163, -35], "600 K": [-627, -429, -233, -70], "900 K": [-673, -475, -279, -103]}}, "conductivity_over_relaxation_time_1e18_per_ohm_m_s": {"300 K": [0.043, 0.43, 4.1, 37], "600 K": [0.04, 0.39, 3.9, 35], "900 K": [0.036, 0.36, 3.6, 31]}, "conductivity_over_relaxation_time_by_axis_1e18_per_ohm_m_s": {"a": {"300 K": [0.047, 0.47, 4.4, 43], "600 K": [0.044, 0.43, 4.3, 40], "900 K": [0.041, 0.41, 4.0, 37]}, "c": {"300 K": [0.035, 0.35, 3.4, 26], "600 K": [0.032, 0.31, 3.1, 23], "900 K": [0.027, 0.27, 2.6, 20]}}, "undoped_seebeck_coefficient_microvolt_per_K": {"900 K": -344}, "undoped_seebeck_coefficient_with_scattering_by_density_of_states_microvolt_per_K": {"900 K": -687}, "undoped_seebeck_coefficient_by_axis_microvolt_per_K": {"a": {"900 K": -535}, "c": {"900 K": 37}}, "undoped_conductivity_over_relaxation_time_1e18_per_ohm_m_s": {"900 K": 0.00066}, "undoped_conductivity_over_relaxation_time_by_axis_1e18_per_ohm_m_s": {"a": {"900 K": 0.00066}, "c": {"900 K": 0.00066}}, "undoped_carriers_of_each_sign_per_cm3": {"900 K": 1.2e+16}, "fermi_level_above_the_conduction_band_bottom_eV": {"300 K": [-0.1, -0.04, 0.03, 0.22], "600 K": [-0.26, -0.14, -0.01, 0.2], "900 K": [-0.44, -0.26, -0.08, 0.17]}, "conductivity_mass_in_electron_masses": {"300 K": [0.65, 0.66, 0.69, 0.75], "600 K": [0.71, 0.71, 0.73, 0.82], "900 K": [0.78, 0.78, 0.79, 0.91]}, "seebeck_mass_in_electron_masses": {"300 K": [1.5, 1.5, 1.5, 1.5], "600 K": [1.5, 1.5, 1.5, 1.6], "900 K": [1.6, 1.6, 1.6, 1.6]}, "highest_power_factor_over_relaxation_time_1e10_W_per_m_K2_s": {"300 K": 11, "600 K": 31, "900 K": 50}, "doping_at_that_power_factor_per_cm3": {"300 K": 1e+20, "600 K": 4e+20, "900 K": 7e+20}, "seebeck_coefficient_at_that_power_factor_microvolt_per_K": {"300 K": -140, "600 K": -136, "900 K": -153}, "gap_of_these_bands_eV": 1.67}, "ground_state": {"method": "r²SCAN+rVV10", "program": "dft", "energy_above_hull_meV_per_atom": 107, "magnetic_order": "none"}, "notes_on_the_results": {"notes": ["The bands have a gap of 1.67 eV, against a gap of 1.67 eV without spin–orbit coupling.", "Within 0.3 eV of their bottom, the conduction bands have minima at a point near k = (0.62, −0.25, 0.32) (6 valleys), at Γ (one valley, 0.06 eV higher), at a point near k = (0.67, −0.33, 0.32) (2 valleys, 0.11 eV higher) and at Γ (one valley, 0.29 eV higher). Here k is in the reciprocal axes of the conventional cell. Valleys with a barrier of under 15 meV between them count as one.", "The undoped values hang on the gap, and the coefficient above all on the assumption that electrons and holes have the same relaxation time. At 900 K they hold only for a perfect crystal, since a real one's defects can outnumber so few carriers. At 900 K the coefficient can be tens of μV/K off, since the sums count no state over 18 kT from the Fermi level. At 300 and 600 K the gap is too wide for the sums to give them."]}, "run_times": {"this_property": ["r²SCAN single point, 2 runs (10 atoms): 7 s (4×4×4 k-mesh) and 12 s (294 k-points) on 4 vCPUs (AMD EPYC).", "r²SCAN single point with band energies, 5 runs (10 atoms, 4×4×4 k-mesh): from 8 s (bands at 63 k-points) to 11 s (bands at 21 k-points) on 4 vCPUs (AMD EPYC), summing to 48 s.", "r²SCAN+SOC single point with band energies, 3 runs (10 atoms, 4×4×4 k-mesh): from 9 s (bands at 40 k-points) to 22 s (bands at 59 k-points) on 16 vCPUs, summing to 43 s.", "BoltzTraP2, band interpolation and Boltzmann transport (10 atoms, 8 bands, 230 irreducible k-points): 4 s on 4 vCPUs (AMD EPYC).", "BoltzTraP2, band interpolation and search for valleys (10 atoms, 8 bands, 230 irreducible k-points): 2 s on 4 vCPUs (AMD EPYC).", "Together these used 16 vCPU-minutes."]}}